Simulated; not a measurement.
{"step": "Si–O + HCl → Si–Cl + H–O", "site": "one of the stack's own Si–O bonds", "place": "0.6 Å into the amorphous SiO₂ from interface 1, monoclinic HfO₂(001) under amorphous SiO₂", "stack": "monoclinic HfO₂(001) on amorphous SiO₂", "series": ["the reactions of one bond (at Si171–O248, one of the stack's own Si–O bonds) in a stack of monoclinic HfO₂(001) on amorphous SiO₂, by the reagent"], "model": "The clean cell has 267 atoms and is 11.5 × 11.6 Å in the plane. It repeats 13 Å of monoclinic HfO₂ and 14 Å of amorphous SiO₂, with no vacuum. The periodic stack has 13 Å of monoclinic HfO₂(001), at its own lattice, and 14 Å of amorphous SiO₂, with two abrupt interfaces and no hydrogen. The glass was melted and quenched between the crystal's faces, with springs to keep the crystal whole, on the learned potential NEP89, and then annealed on the learned potential PET-MAD, while a restraint kept the layers from polarising along the normal. This one was chosen from 8 that r²SCAN relaxed, by their energies, gaps, built-in fields and odd coordinations. r²SCAN aged it by keeping whichever of 377 local disturbances lowered it, and relaxed its atoms and its period. It is one model of many possible local structures.", "method": "Plane-wave PAW DFT in our DFT code, with waves that fade out about a cutoff of 510 eV and end at 561, the one k-point (¼, ¼, ¼) and 0.01 eV of Gaussian smearing. A model of springs sketched routes for this step, with its possible partners and the sides from which they meet. PET-MAD and another learned potential followed those, and proposed 4 routes. The meta-GGA r²SCAN took a single point at each one's top, and relaxed the ends of each, with all atoms free in a fixed lattice. It ran a climbing-image nudged elastic band of five inner images on 3 of them, and the one with about the lowest top is given, with a preference for the named bonds and for low ends. The screened hybrid HSE06 then relaxed that route's ends and band again. The values in the double range-separated hybrid HISS are single points on HSE06's structures. The values in r²SCAN+rVV10 and the GGA RPBE are single points on r²SCAN's structures. The periodic images of each stage's fitted dipole are removed by this study's own model of layered dielectrics. Every functional's start, top and end were solved with a search for lower electronic states. This is one step at one site of one model, and another mechanism can be lower. The energies have no vibrations, tunnelling or temperature.", "known_errors": "Against 10 measured activation energies of H₂'s reaction with dangling bonds and of the H's loss, with zero-point terms, HSE06 was 0.35 eV off on average (16% of their size). That missed our marks, but beat predicting no change between like cases. The others' mean misses were: HISS 0.36 eV (17%), r²SCAN 0.39 eV (18%). At the Si and Ge of a channel, its barriers counted from H₂ in the gas were on average 0.33 eV too low (21%), and its energies to free an H atom 0.48 eV too high (18%). Some of the measured barriers count from H₂ dissolved in the oxide, which could move that first error by 0.1 eV (6%) either way. Those are all in Si, SiGe, SiC or SiO₂, and no other material's, passivant's or step's energy was checked. In 162 cases drawn at random, a wider search from another seed found a top over 0.1 eV lower in r²SCAN for 11, by up to 1.05 eV (65% of its barrier). In 124 cases, VASP's r²SCAN barrier on the same structures differed by 0.01 eV on average (0.9%).", "notes": ["In HSE06 and r²SCAN the step between the relaxed ends differs from its name, as O133–Si171 also forms.", "In HSE06 and r²SCAN the program warned that an end may lie above its minimum, which would make the barrier from it too low."], "conventions": "The reaction energy is the end's less the start's. Each is this route's own local minimum, with the reactants or the products side by side, and their lowest form can lie well under it. Atoms keep their numbers in the clean stack, but for added ones and the site's own H, which follow those, and z runs across the layers. Each near atom is given in one periodic image, so a bond may cross the cell's edge. An IAO charge is an atom's charge in our DFT code's intrinsic atomic orbitals.", "bonds_in_HSE06": {"broken": ["Si171–O248", "Cl268–H269"], "formed": ["O133–Si171", "Si171–Cl268", "O248–H269"]}, "barrier_eV": {"HSE06": 2.18, "HISS": 2.3, "r²SCAN": 2.05, "r²SCAN+rVV10": 2.02, "RPBE": 2.19}, "reverse_barrier_eV": {"HSE06": 0.82, "HISS": 0.84, "r²SCAN": 0.69, "r²SCAN+rVV10": 0.69, "RPBE": 0.93}, "reaction_energy_eV": {"HSE06": 1.36, "HISS": 1.45, "r²SCAN": 1.36, "r²SCAN+rVV10": 1.33, "RPBE": 1.26}, "eV over the neutral site alone and HCl in the gas": {"start": {"HSE06": 0.15, "HISS": 0.09, "r²SCAN": -0.09, "r²SCAN+rVV10": -0.39, "RPBE": 0.57}, "top": {"HSE06": 2.33, "HISS": 2.39, "r²SCAN": 1.96, "r²SCAN+rVV10": 1.62, "RPBE": 2.76}, "end": {"HSE06": 1.51, "HISS": 1.55, "r²SCAN": 1.26, "r²SCAN+rVV10": 0.94, "RPBE": 1.84}}, "agreement_of_the_functionals": {"spread_of_the_barrier": "0.28 eV, or 13% of HSE06's barrier", "all_give_the_reaction_energy_one_sign": true}, "paths": {"HSE06": {"distance_along_it_angstrom": [0.0, 2.13, 3.57, 5.95, 8.46, 10.7, 12.96], "uncorrected_energy_eV": [0.0, 0.1, 0.14, 0.86, 2.18, 1.4, 1.36], "lengths_angstrom": {"O133–Si171": [2.4, 2.43, 1.66, 1.67, 1.63, 1.68, 1.69], "Si171–O248": [1.7, 1.7, 2.62, 2.5, 2.74, 2.91, 2.96], "Si171–Cl268": [4.28, 5.31, 5.04, 3.6, 2.71, 2.17, 2.16], "O248–H269": [4.93, 4.84, 5.08, 3.81, 1.35, 0.97, 1.01], "Cl268–H269": [1.31, 1.28, 1.29, 1.29, 1.5, 3.1, 4.45]}}, "r²SCAN": {"distance_along_it_angstrom": [0.0, 2.35, 3.74, 6.05, 8.48, 10.72, 13.0], "uncorrected_energy_eV": [0.0, 0.1, 0.14, 0.98, 2.05, 1.35, 1.36], "lengths_angstrom": {"O133–Si171": [2.42, 2.44, 1.66, 1.67, 1.63, 1.68, 1.69], "Si171–O248": [1.7, 1.69, 2.65, 2.55, 2.79, 2.92, 2.96], "Si171–Cl268": [4.25, 5.31, 4.78, 3.67, 2.78, 2.19, 2.17], "O248–H269": [4.92, 4.82, 4.99, 3.66, 1.33, 0.97, 1.02], "Cl268–H269": [1.31, 1.28, 1.3, 1.3, 1.52, 3.08, 4.44]}}}, "hydrogen's_vibrations_in_r²SCAN": {"moving_atoms_with_all_others_held": ["H269"], "harmonic_modes_per_cm": {"start": [527, 662, 2426], "top": ["658i", 1117, 1242], "end": [881, 1351, 2627]}, "zero_point_energy_to_add_eV": {"barrier": {"H": -0.078, "D": -0.055}, "reverse_barrier": {"H": -0.155, "D": -0.11}, "reaction_energy": {"H": 0.077, "D": 0.055}}}, "rates": {"about": "Estimates as (kT/h) exp(−barrier/kT), with any zero-point term above, and with no entropy or tunnelling. They are for atoms that already lie as at that end, so the supply of a reactant isn't in them. A barrier under 0.15 eV has none, nor has a path with no top between its ends, or an end that is held or that lies over a dip. The isotope ratio is from the harmonic partition functions of the modes above. An error of 0.1 eV is a factor of 18 at 125 °C, and of 6 at 400 °C.", "forward at 125 °C": {"log10_per_second": {"HSE06": -13.7, "HISS": -15.2, "r²SCAN": -12.0, "r²SCAN+rVV10": -11.7, "RPBE": -13.8}, "spread_in_decades": 3.5, "rate_over_that_with_D_for_every_moving_H": 2.3}, "forward at 400 °C": {"log10_per_second": {"HSE06": -2.6, "HISS": -3.5, "r²SCAN": -1.6, "r²SCAN+rVV10": -1.4, "RPBE": -2.7}, "spread_in_decades": 2.1, "rate_over_that_with_D_for_every_moving_H": 1.8}, "reverse at 125 °C": {"log10_per_second": {"HSE06": 4.5, "HISS": 4.2, "r²SCAN": 6.1, "r²SCAN+rVV10": 6.1, "RPBE": 3.1}, "spread_in_decades": 3.0, "rate_over_that_with_D_for_every_moving_H": 3.8}, "reverse at 400 °C": {"log10_per_second": {"HSE06": 8.2, "HISS": 8.0, "r²SCAN": 9.1, "r²SCAN+rVV10": 9.1, "RPBE": 7.3}, "spread_in_decades": 1.8, "rate_over_that_with_D_for_every_moving_H": 2.3}}, "electrons_in_HSE06": {"gap of monoclinic HfO₂, eV": 5.68, "start": {"iao_charges": {"Cl268": -0.27, "H269": 0.24, "Si171": 1.77, "O248": -0.88}, "localised orbitals over the valence edge of monoclinic HfO₂": [{"eV": 0.25, "spin": "both", "filling": 1.0, "largest_shares": {"Cl268": 0.78}}, {"eV": 0.45, "spin": "both", "filling": 1.0, "largest_shares": {"Cl268": 0.72}}]}, "top": {"iao_charges": {"Cl268": -0.33, "H269": 0.26, "Si171": 1.72, "O248": -0.88}, "localised orbitals over the valence edge of monoclinic HfO₂": [{"eV": 0.57, "spin": "both", "filling": 1.0, "largest_shares": {"Cl268": 0.66}}, {"eV": 1.0, "spin": "both", "filling": 1.0, "largest_shares": {"Cl268": 0.69}}]}, "end": {"iao_charges": {"Cl268": -0.38, "H269": 0.36, "Si171": 1.61, "O248": -0.83}, "localised orbitals over the valence edge of monoclinic HfO₂": [{"eV": 0.51, "spin": "both", "filling": 1.0, "largest_shares": {"Cl268": 0.8}}, {"eV": 1.07, "spin": "both", "filling": 1.0, "largest_shares": {"Cl268": 0.69}}]}}, "ends_in_HSE06": {"start": [{"atom": "Cl268", "bonds_angstrom": {"H269": 1.306}}, {"atom": "H269", "bonds_angstrom": {"Cl268": 1.306}}, {"atom": "Si171", "bonds_angstrom": {"O142": 1.569, "O135": 1.631, "O253": 1.644, "O248": 1.701}, "bond_angles_degrees": [98.3, 103.2, 107.8, 109.7, 113.5, 122.0]}, {"atom": "O248", "bonds_angstrom": {"Si189": 1.693, "Si171": 1.701, "Hf48": 2.338}, "bond_angles_degrees": [90.6, 115.7, 153.7]}], "end": [{"atom": "Cl268", "bonds_angstrom": {"Si171": 2.158}}, {"atom": "H269", "bonds_angstrom": {"O248": 1.015}}, {"atom": "Si171", "bonds_angstrom": {"O142": 1.619, "O135": 1.682, "O133": 1.692, "O253": 1.854, "Cl268": 2.158}}, {"atom": "O248", "bonds_angstrom": {"H269": 1.015, "Si189": 1.669, "Hf48": 2.378}, "bond_angles_degrees": [95.8, 103.7, 126.2]}]}, "near_atoms_in_HSE06_angstrom": {"start": {"H269": [-2.1, 2.0, 0.45], "O248": [2.03, -0.23, -1.05], "Cl268": [-2.09, 1.31, 1.56], "O267": [-1.2, -1.51, 1.06], "O135": [-0.2, 1.08, -1.8], "O142": [1.18, 1.69, 0.41], "Si171": [1.26, 1.28, -1.1], "Si189": [2.3, -1.78, -0.42], "O149": [-2.03, -1.19, -1.5], "Hf44": [-0.41, -0.61, -3.12], "O192": [0.86, 1.1, 2.88], "O242": [1.09, -2.37, 0.42], "Si186": [1.9, 1.75, 1.84], "O232": [3.41, -1.56, 0.73], "O191": [0.17, -2.24, -2.32], "O133": [0.54, 3.55, -1.39], "O121": [1.58, -0.19, -3.59], "O253": [2.27, 2.03, -2.16], "O266": [-2.29, 2.96, -0.97], "O244": [2.61, -2.86, -1.58], "O235": [-1.19, -0.16, 4.07], "Hf50": [-1.18, 2.78, -2.63], "Hf48": [3.39, 0.38, -2.85], "O233": [4.47, -1.14, -1.78], "Hf49": [1.0, -3.92, -2.75], "O260": [-3.84, 3.66, 0.87], "Si166": [-3.64, 3.8, -0.73]}, "top, those over 0.1 Å from the start": {"H269": [0.0, 0.0, 0.0], "O248": [0.79, -0.74, -0.8], "Cl268": [-0.87, 1.07, 0.6], "O267": [-1.18, -1.68, 1.21], "O135": [-0.16, 1.35, -2.01], "O142": [1.93, 1.54, 0.15], "Si171": [1.04, 1.98, -1.09], "Si189": [1.85, -1.88, -0.27], "O149": [-2.03, -1.21, -1.35], "Hf44": [-0.33, -0.64, -2.87], "O192": [1.08, 0.82, 2.66], "O242": [1.17, -2.85, 0.83], "Si186": [2.1, 1.68, 1.76], "O232": [3.02, -1.14, 0.58], "O191": [-0.13, -2.5, -2.54], "O133": [0.54, 3.53, -1.05], "O121": [1.64, -0.28, -3.39], "O253": [2.22, 2.21, -2.26], "O266": [-2.36, 2.95, -1.11], "O244": [2.38, -2.84, -1.49], "O235": [-1.16, 0.01, 3.98], "Hf50": [-1.31, 2.88, -2.77], "Hf48": [3.39, 0.55, -2.89], "O233": [4.34, -1.06, -1.82], "O260": [-3.82, 3.55, 0.85]}, "end, those over 0.1 Å from the start": {"H269": [1.25, -1.23, -1.63], "O248": [1.95, -0.76, -1.08], "Cl268": [-0.62, 2.02, 0.77], "O267": [-0.93, -1.47, 0.93], "O135": [-0.26, 1.24, -1.89], "O142": [2.01, 1.52, 0.17], "Si171": [0.82, 1.97, -0.83], "Si189": [2.45, -2.12, -0.25], "Hf44": [-0.5, -0.5, -3.12], "O192": [1.12, 0.87, 2.7], "O242": [1.3, -2.79, 0.64], "Si186": [2.19, 1.64, 1.78], "O232": [3.5, -1.62, 0.85], "O191": [0.27, -2.13, -2.29], "O133": [0.54, 3.59, -1.24], "O121": [1.48, -0.11, -3.57], "O253": [2.09, 2.13, -2.18], "O266": [-2.41, 2.97, -1.15], "O244": [2.68, -3.18, -1.46], "O235": [-1.08, -0.08, 3.98], "Hf50": [-1.35, 2.82, -2.76], "Hf48": [3.21, 0.46, -2.68]}}, "other_routes_in_r²SCAN": ["Its top lies 0.00 eV over the given one's, and in it Si171–O248 doesn't change as named.", "Its top lies 0.33 eV over the given one's, and in it O133–Si171 also forms and Si171–Cl268 doesn't change as named."], "run_times": ["r²SCAN relaxation in our DFT code (267 atoms): 128 s on 16 vCPUs (AMD EPYC).", "r²SCAN single point with a search for lower states in our DFT code, 4 runs (267 to 269 atoms): 174 to 1,101 s each on 32 vCPUs (AMD EPYC, Intel Xeon).", "sketches of the reaction's routes from a model of springs: 3 s on 2 vCPUs (AMD EPYC).", "searches for saddles and their ends with a learned potential, and not DFT (269 atoms): 45 s on one shared H100.", "r²SCAN single point in our DFT code, 4 runs (269 atoms): 86 to 145 s each on 16 vCPUs (AMD EPYC, Intel Xeon).", "r²SCAN relaxation of a reaction's end in our DFT code, 8 runs (269 atoms): 162 to 821 s each on 16 vCPUs (AMD EPYC, AMD EPYC 9755, Intel Xeon, Intel Xeon 6975P-C).", "search of the reaction's routes with the learned potential PET-MAD (269 atoms): 952 s on 16 vCPUs (Intel Xeon).", "r²SCAN elastic band in our DFT code, 3 runs (269 atoms): 934 to 3,684 s each on 32 vCPUs (AMD EPYC, Intel Xeon).", "HSE06 relaxation in our DFT code (267 atoms): 445 s on 32 vCPUs (AMD EPYC).", "HSE06 single point with a search for lower states in our DFT code (267 atoms): 61 s on one H200.", "HSE06 relaxation of a reaction's end in our DFT code (269 atoms): 460 s on 32 vCPUs (Intel Xeon).", "HSE06 relaxation of a reaction's end in our DFT code (269 atoms): 21 s on one H100.", "HSE06 elastic band in our DFT code (269 atoms): 200 s on one H100.", "HSE06 single point with a search for lower states in our DFT code, 3 runs (269 atoms): 65 to 68 s each on one H100.", "HISS single point with a search for lower states in our DFT code, 3 runs (269 atoms): 82 to 84 s each on one H100.", "HISS single point with a search for lower states in our DFT code (267 atoms): 89 s on one H200.", "RPBE single point with a search for lower states in our DFT code, 4 runs (267 to 269 atoms): 91 to 481 s each on 32 vCPUs (AMD EPYC, Intel Xeon).", "r²SCAN+rVV10 single point with a search for lower states in our DFT code, 4 runs (267 to 269 atoms): 155 to 228 s each on 32 vCPUs (AMD EPYC, Intel Xeon).", "r²SCAN displacements of hydrogen in our DFT code, 3 runs (269 atoms): 298 to 505 s each on 16 vCPUs (AMD EPYC, Intel Xeon, Intel Xeon 6975P-C)."]}